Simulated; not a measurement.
{"formula": "Hf4Mn3Cu", "space_group": "Pmmm", "property": "Bader charges", "method": {"name": "r²SCAN, with Bader's analysis of the density", "program": "our DFT code", "known_error": "In our tests on over 100 crystals, our DFT code's and VASP's mean charges of an element differed by 0.01 e in the median, and by about 0.3 e at most, in perchlorates, where our DFT code's match a calculation with all the electrons."}, "notes": ["Sites are numbered by element in the order of the structure's list, and are given only where an element's atoms differ by 0.05 e or more.", "A Bader charge is not an oxidation state: in a salt it's usually smaller, and in an alloy it also counts how the atoms share the space.", "Our own script averages the atoms' charges, and gives any maximum of the density on a bond between two like atoms of a non-metal or metalloid to those atoms.", "Electrons between the atoms, as in an electride, count as an atom's unless the density has a maximum there.", "The values leave out spin–orbit coupling.", "The remaining notes are on the crystal's structure and ground state.", "r²SCAN can give a metal moments that are too large, or that the real one lacks, and can choose the wrong order.", "r²SCAN's large moments on Mn made several metals' volumes over 5% too large in our tests."], "values": {"mean_charges_e": {"Hf": 1.02, "Mn": -0.95, "Cu": -1.25}, "charges_of_unlike_sites_e": {"Hf1": 0.95, "Hf2": 1.09, "Hf3": 1.03, "Mn1": -0.87, "Mn2": -0.98}, "mean_basin_volumes_Å3": {"Hf": 16.2, "Mn": 18.3, "Cu": 18.3}}, "structure": {"cell": {"a": 3.278, "b": 4.585, "c": 9.187}, "sites": [["Hf", "1a", 0, 0, 0], ["Hf", "1c", 0, 0, 0.5], ["Hf", "2r", 0, 0.5, 0.2531], ["Mn", "1f", 0.5, 0.5, 0], ["Mn", "2s", 0.5, 0, 0.2418], ["Cu", "1h", 0.5, 0.5, 0.5]], "relaxed_in": "r²SCAN", "starting_structure": "a calculated one from the Alexandria database"}, "ground_state": {"method": "r²SCAN", "program": "our DFT code", "energy_above_hull_meV_per_atom": 134, "magnetic_order": "ferromagnetic"}, "notes_on_the_results": {"notes": ["The remaining notes are on the crystal's structure and ground state.", "The search of magnetic orders also led to another form, with space group P2/m and 17.61 Å³ per atom, which is 4 meV per atom lower."]}, "run_times": {"this_property": ["Our DFT code, r²SCAN single point with Bader charges (8 atoms, 616 k-points, spin-polarised): 92 s on 16 vCPUs (Intel Xeon)."]}}